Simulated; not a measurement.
{"formula": "V2Mn", "space_group": "I4/mmm", "property": "plasma frequency and Fermi velocity", "method": {"name": "r²SCAN", "program": "The DFT code and BoltzTraP2 26.3.1", "known_error": "In our tests on 28 metals, its plasma frequencies missed the measured ones by 13% in the median and were mostly too high, most of all in the magnets Fe and FeSn, at 1.7 and 2.6 times the measured."}, "notes": ["BoltzTraP2 interpolated the bands from 612 irreducible k-points. The sums over the Fermi surface are at 300 K, without spin–orbit coupling. The plasma frequency is Drude's, unscreened. All electrons are taken to have one mean free path λ, which isn't calculated. Correlations that make electrons heavier are left out.", "These are the figures of the magnetic order that is given, and can change much with that order.", "The remaining notes are on the crystal's structure and ground state.", "r²SCAN can give a metal moments that are too large, or that the real one lacks, and can choose the wrong order."], "caution": "The crystal's structure or ground state is in some doubt; see the notes after the results.", "structure": {"cell": {"a": 2.896, "c": 8.851}, "sites": [["V", "4e", 0, 0, 0.3388], ["Mn", "2a", 0, 0, 0]], "relaxed_in": "r²SCAN", "starting_structure": "a calculated one from the Open Quantum Materials Database"}, "values": {"plasma_frequency_eV": 5.01, "rms_fermi_velocity_1e5_m_per_s": 4.95, "resistivity_times_mean_free_path_1e-16_ohm_m2": 10.1, "lowest_plasma_frequency_eV": 3.91, "highest_plasma_frequency_eV": 5.48, "resistivity_times_mean_free_path_along_best_axis_1e-16_ohm_m2": 8.36, "resistivity_times_mean_free_path_along_worst_axis_1e-16_ohm_m2": 16.8}, "ground_state": {"method": "r²SCAN", "program": "dft", "energy_above_hull_meV_per_atom": 13, "magnetic_order": "antiferromagnetic", "kind_of_order_is_decided_in_this_method": false}, "notes_on_the_results": {"notes": ["The plasma frequency is 5.48 eV in the ab plane and 3.91 along c, with a root mean square of 5.01. On their own k-mesh, these sums have 0.49 states per eV and atom at the Fermi level.", "The resistivity times λ is 8.36 × 10⁻¹⁶ Ω m² in the ab plane and 16.8 along c, with a harmonic mean of 10.1.", "The remaining notes are on the crystal's structure and ground state.", "The magnetic order is undecided, since the lowest states are too close to rank with confidence."]}, "run_times": {"this_property": ["r²SCAN single point with band energies, 5 runs (6 atoms, 3,200 k-points, spin-polarised): from 12 s (bands at 105 k-points) to 22 s (bands at 320 k-points) on 16 vCPUs (AMD EPYC), summing to 85 s.", "BoltzTraP2, band interpolation and Boltzmann transport, 3 runs (6 atoms, 14 bands): from 7 s (105 irreducible k-points) to 10 s (612 irreducible k-points) on 4 vCPUs (AMD EPYC), summing to 24 s.", "Together these used 24 vCPU-minutes."]}}